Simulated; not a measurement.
{"formula": "KGeBr3", "space_group": "P2_1/m", "property": "electric field gradients and quadrupole couplings", "method": {"name": "r²SCAN+rVV10", "program": "dft", "known_error": "In our tests on 74 crystals, 83 quadrupole couplings of various elements lay typically 10% from the measured ones, and within 25% four times in five, though small ones can be far off."}, "notes": ["The gradients are for atoms at rest. Vzz is the tensor's principal value of largest size. A coupling is the size of eQVzz/h, for the isotope's tabulated quadrupole moment Q (Stone, IAEA, INDC(NDS)-0833, 2021). A site's number counts its element's sites in the structure's order.", "The remaining notes are on the crystal's structure and ground state.", "The gap of a halide in r²SCAN+rVV10 is typically 25 to 35% too narrow, by our tests."], "structure": {"cell": {"a": 5.921, "b": 7.289, "c": 7.709, "beta": 105.79}, "sites": [["K", "2e", 0.1814, 0.25, 0.2981], ["Ge", "2e", 0.4328, 0.25, 0.8958], ["Br", "2e", 0.8451, 0.25, 0.8747], ["Br", "4f", 0.3074, 0.5042, 0.6749]], "relaxed_in": "r²SCAN+rVV10", "starting_structure": "a calculated one from the Materials Project"}, "values": {"sites": {"K": {"Vzz_1e21_V_per_m2": -0.69, "asymmetry": 0.15, "isotope": "39K", "quadrupole_coupling_size_MHz": 1.0, "highest_NQR_line_MHz": 0.503}, "Ge": {"Vzz_1e21_V_per_m2": -8.4, "asymmetry": 0.08, "isotope": "73Ge", "quadrupole_coupling_size_MHz": 39.8, "highest_NQR_line_MHz": 6.64}, "Br1": {"Vzz_1e21_V_per_m2": 32.5, "asymmetry": 0.06, "Vzz_axis": "along a (towards a neighbouring Ge)", "isotope": "79Br", "quadrupole_coupling_size_MHz": 243, "highest_NQR_line_MHz": 121}, "Br2": {"Vzz_1e21_V_per_m2": 29.9, "asymmetry": 0.11, "Vzz_axis": "towards a neighbouring Ge", "isotope": "79Br", "quadrupole_coupling_size_MHz": 223, "highest_NQR_line_MHz": 112}}}, "ground_state": {"method": "r²SCAN+rVV10", "program": "dft", "energy_above_hull_meV_per_atom": 0, "magnetic_order": "none"}, "notes_on_the_results": {"notes": ["By Löwdin's projections, Br1's p orbital along the axis of Vzz holds 1.56 electrons, and the two across it 1.93 each on average; Br2's p orbital along the axis of Vzz holds 1.58 electrons, and the two across it 1.92 each on average. These counts move charge from anions to cations, so they compare only between sites with like neighbours, and to about 0.03 electron. In our tests such counts followed large changes of a gradient, but not always those of about 10%."]}, "run_times": {"this_property": ["r²SCAN+rVV10 single point with electric field gradients (10 atoms, 120 k-points): 13 s on 16 vCPUs (Intel Xeon).", "r²SCAN+rVV10 single point (10 atoms, 120 k-points): 14 s on 16 vCPUs (Intel Xeon).", "Together these used 7.2 vCPU-minutes."]}}